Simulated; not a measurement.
{"formula": "Ir3Si", "space_group": "I4/mcm", "property": "lattice thermal conductivity", "of": {"temperature_K": 600}, "method": {"name": "the phonons' Boltzmann equation with three-phonon, four-phonon and isotope scattering but none by electrons, and wave-like tunnelling between branches, on forces from r²SCAN", "program": "The DFT code, phono3py 4.13 and FourPhonon 1.3, with our own scripts for the force constants", "known_error": "In our test on six metals, against the lattice's part in published calculations that have the electrons' scattering, three came within 15% and three were about 2 to 4 times too high, and four carbides and nitrides that we checked for their high values were 4 to 9 times too high."}, "notes": ["The conductivity is a mean over directions, for the perfect lattice as it is at 0 K, whether or not that survives to this temperature.", "The force constants were fitted to the forces in 90 randomly displaced supercells, without the long-range forces of Born charges, which need a gap.", "In r²SCAN the crystal has no gap, or one of under 0.1 eV. Heat that electrons carry, which is most of a good metal's, is left out, and so is their scattering of phonons. In our test, InAs, InSb and black phosphorus, whose calculated gaps are under 0.1 eV, came within 13% of their measured conductivities. Cu, TiC and θ-TaN came within 15% of the lattice's part in published calculations that have that scattering, but W was 4 times as high. Al was about 2 to 3.5 times as high as published even without it. TiN, HfN, TaC and NbC, which were checked for their high values, were 4 to 9 times as high as published lattice parts.", "The strongest bonds set the cubic forces' share, which says little of a loosely held atom.", "The carriers' medians are weighted by the heat that each mode carries, and that of the free path needn't be the product of the other two. These medians follow whichever modes still carry the heat, so more scattering can raise them.", "Branches are counted from the lowest at each wavevector.", "The phonons' mesh has 1,134 wavevectors, and a listed mode's share of the heat is that of all its equivalent wavevectors together. The modes nearest Γ also stand for the longer waves that the mesh misses, so their shares, and those of the lowest frequencies, depend on the mesh. The four-phonon rates are sampled at random, so the lifetime and share of a mode that is scattered mostly that way can be far off.", "Tunnelling between branches is in the conductivity, and is left out of the shares of the heat and of the medians. Tunnelling isn't calculated again for any figure in grains, with one isotope or without four-phonon scattering.", "The grains' walls are taken to scatter every phonon.", "The heat capacity and the diffusivity too are the vibrations' alone.", "The supercells' electrons are smeared by 0.2 eV, which weakens any anomaly that comes from the Fermi surface.", "Wavevectors q are in the reciprocal axes of the conventional cell.", "The values leave out spin–orbit coupling."], "structure": {"cell": {"a": 5.244, "c": 7.978}, "sites": [["Ir", "4a", 0, 0, 0.25], ["Ir", "8h", 0.184, 0.684, 0], ["Si", "4b", 0, 0.5, 0.25]], "relaxed_in": "r²SCAN", "starting_structure": "a calculated one from the Materials Project"}, "values": {"conductivity_W_per_m_K": 2.3, "conductivity_by_axis_W_per_m_K": {"a": 2.3, "b": 2.3, "c": 2.3}, "isotopically_pure_conductivity_W_per_m_K": 2.3, "conductivity_in_100_nm_grains_W_per_m_K": 2.1, "lattice_thermal_diffusivity_mm2_per_s": 0.78, "isochoric_heat_capacity_MJ_per_m3_K": 2.96, "heat_carriers": {"median_free_path_nm": 3.8, "median_speed_km_per_s": 1.9, "median_lifetime_ps": 2.3, "percent_of_heat_capacity_that_carries_half_the_heat": 4.2}, "frequency_below_which_heat_is_carried_cm-1": {"50%": 84, "90%": 176}, "percent_of_heat_by_frequency_cm-1": {"0 to 50": 25, "50 to 100": 36, "100 to 150": 20, "150 to 200": 13, "200 to 250": 1, "250 to 300": 3, "over 300": 2}, "percent_of_heat_by_branch": {"1": 12, "2": 24, "3": 14, "4": 5, "5": 13, "6": 2, "7 to 24": 31}, "modes_that_carry_the_most_heat": [{"branch": 2, "at": "q = (1/9, 0, 0)", "equivalent_wavevectors": 4, "frequency_cm-1": 21, "speed_km_per_s": 2.9, "lifetime_ps": 37, "percent_of_heat": 4.0}, {"branch": 3, "at": "q = (0, 0, 1/7)", "equivalent_wavevectors": 2, "frequency_cm-1": 33, "speed_km_per_s": 5.3, "lifetime_ps": 16, "percent_of_heat": 2.4}, {"branch": 3, "at": "q = (1/9, 0, 0)", "equivalent_wavevectors": 4, "frequency_cm-1": 36, "speed_km_per_s": 4.9, "lifetime_ps": 7.5, "percent_of_heat": 2.3}, {"branch": 2, "at": "q = (1/9, 0, 1/7)", "equivalent_wavevectors": 8, "frequency_cm-1": 25, "speed_km_per_s": 2.8, "lifetime_ps": 14, "percent_of_heat": 2.2}, {"branch": 3, "at": "q = (1/9, 1/9, 0)", "equivalent_wavevectors": 4, "frequency_cm-1": 51, "speed_km_per_s": 4.8, "lifetime_ps": 8.0, "percent_of_heat": 1.9}, {"branch": 1, "at": "q = (1/9, 0, 1/7)", "equivalent_wavevectors": 8, "frequency_cm-1": 25, "speed_km_per_s": 2.6, "lifetime_ps": 11, "percent_of_heat": 1.6}, {"branch": 5, "at": "q = (2/9, 1/9, 1/7)", "equivalent_wavevectors": 16, "frequency_cm-1": 84, "speed_km_per_s": 3.9, "lifetime_ps": 2.6, "percent_of_heat": 1.2}, {"branch": 1, "at": "q = (1/9, 1/9, 1/7)", "equivalent_wavevectors": 8, "frequency_cm-1": 29, "speed_km_per_s": 2.6, "lifetime_ps": 7.6, "percent_of_heat": 1.0}], "heat_capacity_weighted_anharmonic_linewidth_percent_of_frequency": 3.8, "that_linewidth_without_four_phonon_scattering_percent": 2.5, "cubic_forces_at_classical_thermal_displacements_percent_of_harmonic": 19, "four_phonon_percent_of_heat_carrying_phonons_scattering": 27, "tunnelling_percent_of_conductivity": 11}, "ground_state": {"method": "r²SCAN", "program": "dft", "energy_above_hull_meV_per_atom": 29, "magnetic_order": "none"}, "notes_on_the_results": {"notes": ["The conductivity would be 43% higher without four-phonon scattering, and 1% lower in the relaxation-time approximation.", "Our own correction for the longest sound waves, which phono3py's mesh samples poorly, gives 7% of the conductivity.", "A separate calculation of its harmonic spectrum, by frozen waves, found no imaginary mode at its own wavevectors."]}, "run_times": {"this_property": ["Drawing of randomly displaced supercells: 1 s on 4 vCPUs (AMD EPYC).", "r²SCAN single point, 94 runs: from 11 s (24 atoms, 60 k-points) to 46 s (40 atoms, 84 k-points) on 16 vCPUs (AMD EPYC), summing to 39 min.", "phono3py and FourPhonon, phonon Boltzmann transport with three-phonon scattering and randomly sampled four-phonon processes, after a fit of force constants to given forces (8 atoms, 1,134 three-phonon q-points): 2.6 min on 16 vCPUs (AMD EPYC).", "Together these used 11 vCPU-hours."]}}